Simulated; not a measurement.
{"formula": "Mn2CrGe", "space_group": "F-43m", "property": "magnetocrystalline anisotropy and orbital moments", "method": {"name": "r²SCAN with spin–orbit coupling, by second variation with a local stand-in for r²SCAN's exchange–correlation kernel in the spins' response", "program": "dft", "known_error": "We haven't tested its orbital moments against measurements."}, "notes": ["Orbital moments are means over a site's atoms, within atomic spheres, in second variation, and positive where parallel to the atom's spin.", "The finest k-mesh has 729 points, with 45 empty bands and a smearing of 0.1 eV.", "The remaining notes are on the crystal's structure and ground state.", "r²SCAN puts the magnetic metals Cr, Fe and Co too low in energy beside many of their compounds, so one that has been made can seem unstable, most of all where that element is among its competing phases.", "r²SCAN can give a metal moments that are too large, or that the real one lacks, and can choose the wrong order.", "r²SCAN's large moments on Mn made several metals' volumes over 5% too large in our tests."], "values": {"anisotropy_constant_MJ_per_m3": null, "spin_magnetisation_T": 0.75, "orbital_moments_μB": {"spins along a": {"Mn1": 0.007, "Mn2": 0.007, "Cr": -0.017}}}, "structure": {"cell": {"a": 6.16}, "sites": [["Mn", "4a", 0, 0, 0], ["Mn", "4c", 0.25, 0.25, 0.25], ["Cr", "4b", 0.5, 0.5, 0.5], ["Ge", "4d", 0.75, 0.75, 0.75]], "relaxed_in": "r²SCAN", "starting_structure": "a calculated one from the Alexandria database"}, "ground_state": {"method": "r²SCAN", "program": "dft", "energy_above_hull_meV_per_atom": 85, "magnetic_order": "ferrimagnetic"}, "notes_on_the_results": {"notes": ["In the calculated order, spins are opposed in all of the Cr–Mn2 pairs at 2.67 Å and in all of the Mn1–Mn2 pairs at 2.67 Å. An element's sites are numbered as they come in the structure. The real crystal's pattern can be another.", "Spin–orbit coupling is added to the collinear state by second variation. In r²SCAN the spin moments within atomic spheres are Mn1 3.83, Mn2 −3.62, Cr 3.35, Ge −0.11 μB.", "The crystal and its order are cubic, so to second order in the coupling no direction is favoured. The fourth-order constant that is left isn't calculated. In a metal it is usually some hundredths of a MJ/m³, but can be much more where an atom has a large orbital moment.", "The remaining notes are on the crystal's structure and ground state.", "Another structure of this formula, one built by analogy with a form of Mn₂VGe, in space group Fm-3m, lies 17 meV per atom below the crystal."]}, "run_times": {"this_property": ["r²SCAN single point with force-theorem magnetic anisotropy (4 atoms, 9×9×9 k-mesh, spin-polarised): 27 s on 4 vCPUs (AMD EPYC)."]}}